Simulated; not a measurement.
{"formula": "Y4Zr3O12", "space_group": "P1", "property": "surface energy and band edges", "of": {"face": "(-3 1 2)", "terminations": ["O, with Y4Zr3O11 at 0.36 Å beneath it as cut", "Y4Zr3O11, with O at 0.36 Å beneath it as cut"]}, "method": {"name": "r²SCAN on a slab", "program": "dft"}, "notes": ["The cut breaks 10.4 Y–O (2.20 to 2.67 Å) and 7.4 Zr–O (2.08 to 2.41 Å) bonds per nm², for the two new faces together.", "The slab's two sides differ, so its energy and stress are their means, and any pair of numbers is in the order of the terminations.", "The slab is bare and stoichiometric. A learned potential (PET-OMat) chose its cut.", "The remaining notes are on the crystal's structure and ground state.", "The gap in r²SCAN is typically 20 to 30% too narrow, by our tests."], "caution": "Some of these results are doubtful; see the notes after them.", "values": {"mean_surface_energy_J_per_m2": null, "ionisation_energy_eV": null, "electron_affinity_eV": null}, "structure": {"cell": {"a": 6.373, "b": 6.394, "c": 6.392, "alpha": 98.85, "beta": 99.26, "gamma": 99.69}, "sites": [["Y", "1a", 0, 0, 0], ["Y", "1a", 0.0912, 0.2527, 0.5551], ["Y", "1a", 0.3928, 0.7812, 0.7246], ["Y", "1a", 0.5581, 0.0796, 0.2558], ["Zr", "1a", 0.3122, 0.5295, 0.1651], ["Zr", "1a", 0.7021, 0.3934, 0.8627], ["Zr", "1a", 0.8401, 0.7004, 0.4696], ["O", "1a", 0.0188, 0.3544, 0.954], ["O", "1a", 0.106, 0.9509, 0.679], ["O", "1a", 0.1141, 0.5733, 0.4223], ["O", "1a", 0.2724, 0.2283, 0.2738], ["O", "1a", 0.2769, 0.8077, 0.0493], ["O", "1a", 0.3815, 0.4461, 0.8044], ["O", "1a", 0.5209, 0.783, 0.4239], ["O", "1a", 0.6262, 0.0795, 0.9188], ["O", "1a", 0.6447, 0.4837, 0.1815], ["O", "1a", 0.7534, 0.3165, 0.5493], ["O", "1a", 0.7715, 0.7043, 0.7838], ["O", "1a", 0.8764, 0.9546, 0.2981]], "relaxed_in": "r²SCAN", "starting_structure": "a calculated one from the Materials Project", "slab": {"atoms": 171, "thickness_A": 16.6, "surface_cell": {"a": 9.11, "b": 15.15, "gamma": 101.5}}}, "ground_state": {"method": "r²SCAN", "program": "dft", "energy_above_hull_meV_per_atom": 7, "magnetic_order": "none"}, "notes_on_the_results": {"notes": ["As cut, the slab has an electric field inside, from a polar cut or from charge that passes between its sides, and it wasn't relaxed. Another termination of this face needn't have one. Such a field tilts a slab's levels, and makes its energy depend on its thickness. So its figures are unreliable, and none is given as a value.", "The remaining notes are on the crystal's structure and ground state.", "The crystal lies 7 meV per atom above another structure of this formula, one from the Materials Project in space group P-1."], "on_the_method": {"known_error": "None applies, since it gives no value."}}, "run_times": {"this_property": ["The learned potential PET-OMat, first guess at the structure, which DFT may not use (19 atoms): 15 s on 4 vCPUs (AMD EPYC).", "The learned potential PET-OMat, screening and relaxations of candidate slabs, 5 runs (at most 128 atoms): from 78 s (1 face) to 16 min (22 faces) on 16 vCPUs (AMD EPYC), summing to 23 min.", "r²SCAN single point, 20 runs: from 9 s (19 atoms, 72 k-points) to 12 min (171 atoms, 24 k-points, cell with vacuum) on 16 vCPUs (AMD EPYC), summing to 36 min.", "r²SCAN single point (19 atoms, 64 k-points): 25 s on 4 vCPUs (AMD EPYC).", "r²SCAN relaxation in a fixed cell, 6 runs (cell with vacuum): from 38 s (76 atoms, 6 k-points, 5 steps) to 2.6 min (171 atoms, 4 k-points, 7 steps) on 16 vCPUs (AMD EPYC), summing to 10 min.", "r²SCAN single point with band energies, 3 runs (cell with vacuum): from 2.5 min (114 atoms, 8 k-points, bands at 17 k-points) to 5.6 min (171 atoms, 6 k-points, bands at 14 k-points) on 16 vCPUs (AMD EPYC), summing to 14 min.", "r²SCAN single point with band energies, 2 runs (19 atoms, bands at 1 k-point): 13 s (3×3×3 k-mesh) and 14 s (36 k-points) on 4 vCPUs (AMD EPYC).", "HSE06 single point with band energies (19 atoms, 3×3×3 k-mesh, bands at 7 k-points): 26 s on 16 vCPUs (AMD EPYC).", "HSE06 single point, 3 runs (2 k-points, cell with vacuum): from 63 s (76 atoms) to 2.6 min (114 atoms) on 16 vCPUs (AMD EPYC), summing to 6.1 min.", "Together these used 24 vCPU-hours.", "These runs were for 5 cuts of its faces together."]}}